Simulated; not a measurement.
{"formula": "V12IrAl3", "space_group": "Pmmm", "property": "altermagnetism and spin splitting", "method": {"name": "r²SCAN", "program": "dft", "known_error": "Its classing of a given order agreed with a second analysis for all 137 antiferromagnets in our tests, so it is as sure as the calculated order and structure."}, "notes": ["The values leave out spin–orbit coupling."], "caution": "The crystal's structure or ground state is in some doubt; see the notes after the results.", "values": {"is_altermagnet": false, "largest_spin_moment_within_a_sphere_μB": 0.43}, "structure": {"cell": {"a": 4.769, "b": 4.752, "c": 9.585}, "sites": [["V", "2m", 0, 0.2517, 0], ["V", "2n", 0, 0.2439, 0.5], ["V", "2s", 0.5, 0, 0.1187], ["V", "2s", 0.5, 0, 0.3685], ["V", "4x", 0.2548, 0.5, 0.2471], ["Ir", "1f", 0.5, 0.5, 0], ["Al", "1h", 0.5, 0.5, 0.5], ["Al", "2q", 0, 0, 0.2501]], "relaxed_in": "r²SCAN", "starting_structure": "a calculated one from the Alexandria database"}, "ground_state": {"method": "r²SCAN", "program": "dft", "energy_above_hull_meV_per_atom": 66, "magnetic_order": "antiferromagnetic", "kind_of_order_is_decided_in_this_method": false}, "notes_on_the_results": {"notes": ["In the calculated order, spins are opposed in all of the V2–V2 pairs at 2.32 Å and in all at 2.43 Å. An element's sites are numbered as they come in the structure. The real crystal's pattern can be another.", "It isn't an altermagnet, since an inversion takes one spin's atoms to the other's, which makes the two spins' bands the same at every k-point. None of the orders that were searched is one.", "The remaining notes are on the crystal's structure and ground state.", "The magnetic order is undecided, since the lowest states are too close to rank with confidence. DFT often gives a metal weak moments that the real one lacks, so this one's may not be real."]}}